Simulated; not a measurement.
{"step": "Si–H + H′₂ → Si–H′ + HH′", "site": "a dangling bond on Si, backed by two O and one Si", "place": "1.4 Å into the amorphous SiO₂ from interface 1, Si(110) under SiO₂", "stack": "SiO₂ on Si(110)", "series": ["a molecule that takes the H off one passivated site (at H123, a dangling bond on Si, backed by two O and one Si) in a stack of SiO₂ on Si(110), by the molecule", "the step X–H + H′₂ → X–H′ + HH′ (X is the site's own atom), at the dangling bonds in a stack of SiO₂ on Si(110)", "X–H + H′₂ → X–H′ + HH′ (X is the site's own atom), at the dangling bond that H123 leaves in a stack of SiO₂ on Si(110), and in stacks of the same bonding, by the channel's share of Ge"], "model": "The clean cell has 231 atoms and is 10.9 × 11.5 Å in the plane. It repeats 19 Å of Si and 12 Å of amorphous SiO₂, with no vacuum. In the plane the Si has r²SCAN's lattice constant (a = 5.444 Å). The film is one small, fully bonded network of about 2.3 g/cm³, which stands in for the glass. The channel's atoms with one, two and three bonds to O number 10, 1 and 0 at interface 1, and 10, 0 and 0 at interface 2. The cell is one of 48 networks that were annealed by switching bonds under a model of springs, with six H atoms on chosen sorts of site. The learned potential PET-MAD relaxed the lowest, and r²SCAN chose among eight for a low energy, a clean gap, a small field in the channel and a usual density. The cell was aged until 47 anneals and pushes with PET-MAD proposed nothing that r²SCAN put 0.01 eV lower. r²SCAN then relaxed its atoms and its period. A real interface has many local structures, and this is only one.", "method": "Plane-wave PAW DFT in our DFT code, with waves that fade out about a cutoff of 510 eV and end at 561, the one k-point (¼, ¼, ¼) and 0.01 eV of Gaussian smearing. A model of springs sketched routes for this step, with its possible partners and the sides from which they meet. PET-MAD and another learned potential followed those, and proposed 2 routes. The meta-GGA r²SCAN took a single point at each one's top, and relaxed the ends of each, with all atoms free in a fixed lattice. It ran a climbing-image nudged elastic band of five inner images on 2 of them, and the one with about the lowest top is given, with a preference for the named bonds and for low ends. The screened hybrid HSE06 then relaxed that route's ends and band again. The values in the double range-separated hybrid HISS are single points on HSE06's structures. The values in r²SCAN+rVV10 and the GGA RPBE are single points on r²SCAN's structures. The periodic images of each stage's fitted dipole are removed by this study's own model of layered dielectrics. Every functional's start, top and end were solved with a search for lower electronic states. This is one step at one site of one model, and another mechanism can be lower. The energies have no vibrations, tunnelling or temperature.", "known_errors": "Against 10 measured activation energies of H₂'s reaction with dangling bonds and of the H's loss, with zero-point terms, HSE06 was 0.35 eV off on average (16% of their size). That missed our marks, but beat predicting no change between like cases. The others' mean misses were: HISS 0.36 eV (17%), r²SCAN 0.39 eV (18%). At the Si and Ge of a channel, its barriers counted from H₂ in the gas were on average 0.33 eV too low (21%), and its energies to free an H atom 0.48 eV too high (18%). Some of the measured barriers count from H₂ dissolved in the oxide, which could move that first error by 0.1 eV (6%) either way. Those are all in Si, SiGe, SiC or SiO₂, and no other material's, passivant's or step's energy was checked. In 162 cases drawn at random, a wider search from another seed found a top over 0.1 eV lower in r²SCAN for 11, by up to 1.05 eV (65% of its barrier). In 124 cases, VASP's r²SCAN barrier on the same structures differed by 0.01 eV on average (0.9%).", "conventions": "The reaction energy is the end's less the start's. Each is this route's own local minimum, with the reactants or the products side by side, and their lowest form can lie well under it. Atoms keep their numbers in the clean stack, but for added ones and the site's own H, which follow those, and z runs across the layers. Each near atom is given in one periodic image, so a bond may cross the cell's edge. An IAO charge is an atom's charge in our DFT code's intrinsic atomic orbitals.", "bonds_in_HSE06": {"broken": ["Si122–H232", "H233–H234"], "formed": ["Si122–H233", "H232–H234"]}, "barrier_eV": {"HSE06": 1.99, "HISS": 2.19, "r²SCAN": 1.93, "r²SCAN+rVV10": 1.93, "RPBE": 1.81}, "reverse_barrier_eV": {"HSE06": 2.42, "HISS": 2.58, "r²SCAN": 2.37, "r²SCAN+rVV10": 2.37, "RPBE": 2.41}, "reaction_energy_eV": {"HSE06": -0.44, "HISS": -0.39, "r²SCAN": -0.44, "r²SCAN+rVV10": -0.44, "RPBE": -0.6}, "eV over the neutral passivated site alone and H₂ in the gas": {"start": {"HSE06": 0.52, "HISS": 0.45, "r²SCAN": 0.47, "r²SCAN+rVV10": 0.37, "RPBE": 0.88}, "top": {"HSE06": 2.51, "HISS": 2.64, "r²SCAN": 2.4, "r²SCAN+rVV10": 2.3, "RPBE": 2.68}, "end": {"HSE06": 0.09, "HISS": 0.06, "r²SCAN": 0.03, "r²SCAN+rVV10": -0.06, "RPBE": 0.28}}, "agreement_of_the_functionals": {"spread_of_the_barrier": "0.38 eV, or 19% of HSE06's barrier", "all_give_the_reaction_energy_one_sign": true}, "paths": {"HSE06": {"distance_along_it_angstrom": [0.0, 0.04, 1.9, 3.01, 4.33, 5.77, 7.0], "uncorrected_energy_eV": [0.0, 0.0, 0.61, 1.99, 0.06, -0.4, -0.44], "lengths_angstrom": {"Si122–H232": [1.47, 1.47, 1.48, 1.64, 2.49, 3.0, 2.95], "Si122–H233": [3.1, 3.09, 2.52, 1.73, 1.48, 1.47, 1.47], "H232–H234": [2.07, 2.08, 1.73, 1.12, 0.74, 0.75, 0.74], "H233–H234": [0.74, 0.74, 0.74, 1.01, 1.87, 2.42, 2.9]}}, "r²SCAN": {"distance_along_it_angstrom": [0.0, 1.02, 2.17, 3.27, 4.5, 6.0, 6.84], "uncorrected_energy_eV": [0.0, 0.1, 0.62, 1.93, 0.12, -0.39, -0.44], "lengths_angstrom": {"Si122–H232": [1.47, 1.47, 1.48, 1.64, 2.42, 2.78, 2.92], "Si122–H233": [3.1, 3.04, 2.51, 1.73, 1.48, 1.47, 1.47], "H232–H234": [2.08, 1.88, 1.74, 1.12, 0.74, 0.74, 0.74], "H233–H234": [0.74, 0.74, 0.74, 1.01, 1.84, 2.55, 2.91]}}}, "hydrogen's_vibrations_in_r²SCAN": {"moving_atoms_with_all_others_held": ["H232", "H233", "H234"], "harmonic_modes_per_cm": {"start": [322, 344, 503, 574, 596, 814, 862, 2276, 4440], "top": ["1276i", 400, 625, 790, 1184, 1308, 1649, 1941, 2064], "end": [185, 242, 291, 358, 476, 763, 838, 2223, 4409]}, "zero_point_energy_to_add_eV": {"barrier": {"H": -0.048, "D": -0.034}, "reverse_barrier": {"H": 0.011, "D": 0.008}, "reaction_energy": {"H": -0.058, "D": -0.041}}}, "rates": {"about": "Estimates as (kT/h) exp(−barrier/kT), with any zero-point term above, and with no entropy or tunnelling. They are for atoms that already lie as at that end, so the supply of a reactant isn't in them. A barrier under 0.15 eV has none, nor has a path with no top between its ends, or an end that is held or that lies over a dip. The isotope ratio is from the harmonic partition functions of the modes above. An error of 0.1 eV is a factor of 18 at 125 °C, and of 6 at 400 °C.", "forward at 125 °C": {"log10_per_second": {"HSE06": -11.7, "HISS": -14.2, "r²SCAN": -10.9, "r²SCAN+rVV10": -10.9, "RPBE": -9.4}, "spread_in_decades": 4.8, "rate_over_that_with_D_for_every_moving_H": 2.4}, "forward at 400 °C": {"log10_per_second": {"HSE06": -1.4, "HISS": -2.9, "r²SCAN": -0.9, "r²SCAN+rVV10": -0.9, "RPBE": 0.0}, "spread_in_decades": 2.9, "rate_over_that_with_D_for_every_moving_H": 2.2}, "reverse at 125 °C": {"log10_per_second": {"HSE06": -17.9, "HISS": -19.9, "r²SCAN": -17.2, "r²SCAN+rVV10": -17.2, "RPBE": -17.7}, "spread_in_decades": 2.7, "rate_over_that_with_D_for_every_moving_H": 1.9}, "reverse at 400 °C": {"log10_per_second": {"HSE06": -5.1, "HISS": -6.3, "r²SCAN": -4.7, "r²SCAN+rVV10": -4.7, "RPBE": -5.0}, "spread_in_decades": 1.6, "rate_over_that_with_D_for_every_moving_H": 2.0}}, "electrons_in_HSE06": {"gap of Si, eV": 1.13, "start": {"iao_charges": {"H232": -0.16, "H233": 0.02, "H234": -0.02, "Si122": 1.21}}, "top": {"iao_charges": {"H232": -0.19, "H233": -0.12, "H234": 0.13, "Si122": 1.31}}, "end": {"iao_charges": {"H232": -0.01, "H233": -0.15, "H234": 0.01, "Si122": 1.19}}}, "ends_in_HSE06": {"start": [{"atom": "H232", "bonds_angstrom": {"Si122": 1.465}}, {"atom": "H233", "bonds_angstrom": {"H234": 0.741}}, {"atom": "H234", "bonds_angstrom": {"H233": 0.741}}, {"atom": "Si122", "bonds_angstrom": {"H232": 1.465, "O228": 1.614, "O189": 1.624, "Si113": 2.362}, "bond_angles_degrees": [105.3, 106.3, 109.9, 110.0, 111.6, 113.4]}], "end": [{"atom": "H232", "bonds_angstrom": {"H234": 0.744}}, {"atom": "H233", "bonds_angstrom": {"Si122": 1.473}}, {"atom": "H234", "bonds_angstrom": {"H232": 0.744}}, {"atom": "Si122", "bonds_angstrom": {"H233": 1.473, "O228": 1.621, "O189": 1.626, "Si113": 2.331}, "bond_angles_degrees": [104.3, 107.2, 107.3, 111.5, 112.8, 113.1]}]}, "near_atoms_in_HSE06_angstrom": {"start": {"H234": [-1.43, 0.15, -1.39], "H233": [-1.62, -0.56, -1.44], "H232": [0.19, 0.17, -0.11], "Si122": [1.38, 0.04, -0.95], "O202": [-0.78, -1.73, 1.45], "O189": [2.08, -1.36, -0.53], "O228": [2.29, 1.33, -0.63], "O163": [-1.53, 0.95, 2.16], "Si130": [-1.86, -0.64, 1.99], "O175": [-3.02, -0.68, 0.84], "O193": [-1.34, 2.29, -1.96], "Si113": [0.76, 0.04, -3.23], "O205": [-1.3, -2.5, -2.23], "O207": [-3.23, 1.79, -0.24], "H129": [1.33, 1.31, 3.45], "Si142": [-3.86, 0.3, -0.15], "Si118": [-0.46, 2.07, -3.34], "Si155": [-2.48, 2.97, -1.05], "Si117": [-0.38, -2.0, -3.51], "Si157": [2.91, -2.62, -1.1], "Si154": [2.84, 2.8, -0.96], "O166": [-1.62, -3.81, -0.05], "O176": [-3.99, -0.26, -1.65], "O128": [1.74, 2.17, 3.41], "Si137": [-1.94, -3.85, -1.61], "O225": [0.37, -0.74, 4.66], "O160": [4.15, 1.4, 2.54], "O178": [2.97, -0.95, 4.36], "Si140": [3.33, 2.38, 3.53], "Si134": [1.78, -0.87, 5.45], "O165": [5.08, -1.01, 2.73]}, "top, those over 0.1 Å from the start": {"H234": [0.0, 0.0, 0.0], "H233": [-0.39, -0.13, -0.93], "H232": [0.88, 0.15, 0.68], "O228": [2.04, 1.45, -0.73], "H129": [1.38, 1.26, 3.24], "O176": [-3.84, -0.24, -1.68]}, "end, those over 0.1 Å from the start": {"H234": [1.44, -0.52, 2.05], "H233": [-0.05, 0.03, -0.38], "H232": [1.95, -0.03, 1.83], "Si122": [1.27, 0.02, -1.04], "O228": [2.05, 1.36, -0.57], "O193": [-1.36, 2.19, -1.95], "O205": [-1.3, -2.4, -2.19], "H129": [1.41, 1.34, 3.19], "Si154": [2.75, 2.76, -0.95], "O176": [-3.84, -0.24, -1.69]}}, "other_routes_in_r²SCAN": ["Its top lies 0.00 eV over the given one's."], "run_times": ["r²SCAN relaxation in our DFT code (231 atoms): 48 s on 16 vCPUs (AMD EPYC).", "r²SCAN single point with a search for lower states in our DFT code, 4 runs (231 to 233 atoms): 91 to 201 s each on 16 vCPUs (AMD EPYC, Intel Xeon).", "sketches of the reaction's routes from a model of springs: 3 s on 2 vCPUs (Intel Xeon).", "searches for saddles and their ends with a learned potential, and not DFT (233 atoms): 81 s on one shared H100.", "r²SCAN single point in our DFT code, 2 runs (233 atoms): 28 to 60 s each on 16 vCPUs (AMD EPYC, Intel Xeon).", "r²SCAN relaxation of a reaction's end in our DFT code, 4 runs (233 atoms): 110 to 488 s each on 16 vCPUs (AMD EPYC 9755, Intel Xeon, Intel Xeon 6975P-C).", "search of the reaction's routes with the learned potential PET-MAD (233 atoms): 638 s on 16 vCPUs (Intel Xeon).", "r²SCAN elastic band in our DFT code, 2 runs (233 atoms): 1,284 to 2,190 s each on 16 vCPUs (Intel Xeon).", "HSE06 relaxation in our DFT code (231 atoms): 241 s on 16 vCPUs (AMD EPYC).", "HSE06 single point with a search for lower states in our DFT code, 4 runs (231 to 233 atoms): 29 to 36 s each on one H100.", "HSE06 relaxation of a reaction's end in our DFT code, 2 runs (233 atoms): 226 to 256 s each on 16 vCPUs (AMD EPYC, Intel Xeon).", "HSE06 elastic band in our DFT code (233 atoms): 2,489 s on 32 vCPUs (AMD EPYC).", "HISS single point with a search for lower states in our DFT code, 4 runs (231 to 233 atoms): 43 to 59 s each on one H100.", "RPBE single point with a search for lower states in our DFT code, 4 runs (231 to 233 atoms): 56 to 131 s each on 16 vCPUs (AMD EPYC, Intel Xeon).", "r²SCAN+rVV10 single point with a search for lower states in our DFT code, 4 runs (231 to 233 atoms): 77 to 121 s each on 16 vCPUs (AMD EPYC, Intel Xeon).", "r²SCAN displacements of hydrogen in our DFT code, 3 runs (233 atoms): 460 to 523 s each on 16 vCPUs (Intel Xeon)."]}